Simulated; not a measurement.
{"formula": "Ni20Zn3B6", "space_group": "Fm-3m", "property": "electric field gradients and quadrupole couplings", "method": {"name": "r²SCAN", "program": "our DFT code", "known_error": "In our tests on 74 crystals, 83 quadrupole couplings of various elements lay typically 10% from the measured ones, and within 25% four times in five, though small ones can be far off."}, "notes": ["The gradients are for atoms at rest. Vzz is the tensor's principal value of largest size. A coupling is the size of eQVzz/h, for the isotope's tabulated quadrupole moment Q (Stone, IAEA, INDC(NDS)-0833, 2021). A site's number counts its element's sites in the structure's order."], "caution": "Some of these results are doubtful; see the notes after them.", "values": {"sites": {"Ni1": {"Vzz_1e21_V_per_m2": -0.73, "asymmetry": 0.0, "isotope": "61Ni", "quadrupole_coupling_size_MHz": 2.87, "highest_NQR_line_MHz": 1.43}, "Ni2": {"Vzz_1e21_V_per_m2": -1.89, "asymmetry": 0.03, "isotope": "61Ni", "quadrupole_coupling_size_MHz": 7.38, "highest_NQR_line_MHz": 3.69}, "Zn1": {"Vzz_1e21_V_per_m2": 0.0}, "Zn2": {"Vzz_1e21_V_per_m2": 0.0}, "B": {"Vzz_1e21_V_per_m2": 0.21, "asymmetry": 0.0, "Vzz_axis": "along ⟨100⟩", "isotope": "11B", "quadrupole_coupling_size_MHz": 0.209, "highest_NQR_line_MHz": 0.105}}}, "structure": {"cell": {"a": 10.392}, "sites": [["Ni", "32f", 0.383, 0.383, 0.383], ["Ni", "48h", 0, 0.169, 0.169], ["Zn", "4a", 0, 0, 0], ["Zn", "8c", 0.25, 0.25, 0.25], ["B", "24e", 0.275, 0, 0]], "relaxed_in": "r²SCAN", "starting_structure": "a calculated one from the Materials Project"}, "ground_state": {"method": "r²SCAN", "program": "our DFT code", "energy_above_hull_meV_per_atom": 0, "magnetic_order": "none"}, "notes_on_the_results": {"notes": ["Among the atoms of B, Vzz lies along 3 different directions.", "By Löwdin's projections, B's p orbital along the axis of Vzz holds 0.96 electrons, and the two across it 0.99 each on average. These counts move charge from anions to cations, so they compare only between sites with like neighbours, and to about 0.03 electron. In our tests an imbalance of under 0.2 electron followed the gradient poorly.", "The gradient at Ni1 and Ni2 is less sure than the known error says. In our repeats of gradients over 0.3 × 10²¹ V/m² that passed our other checks, our DFT code's and VASP's sizes differed by over a quarter at 17 of 48 sites of Ni and 12 of 44 of Ir, against 4% of all others.", "At Ni1 and Ni2, a coarser mesh of k-points may change the gradient by up to a quarter, or by 0.04 × 10²¹ V/m² where it is small."]}, "run_times": {"this_property": ["Our DFT code, r²SCAN single point with electric field gradients (29 atoms, 7×7×7 k-mesh): 13 s on 16 vCPUs (AMD EPYC).", "Our DFT code, r²SCAN single point with electric field gradients (29 atoms, 6×6×6 k-mesh): 34 s on 4 vCPUs (AMD EPYC).", "Our DFT code, r²SCAN single point (29 atoms, 7×7×7 k-mesh): 24 s on 16 vCPUs (AMD EPYC).", "Together these used 12 vCPU-minutes."]}}